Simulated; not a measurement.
{"formula": "C18H14F2N2Si", "space_group": "P-1", "property": "spin–orbit splittings at the band edges", "method": {"name": "r²SCAN with spin–orbit coupling", "program": "dft", "known_error": "In our tests on 11 semiconductors with no atom heavier than tellurium, r²SCAN's split-off energies were typically 5% under the measured ones (in Carrier and Wei, arXiv:cond-mat/0403409), while its gaps are usually too narrow, and its spin splittings have had only one test against measurement (Sakano et al., arXiv:1205.3005)."}, "notes": ["The bands, and so the gap, were made self-consistent with spin–orbit coupling, with no atom moved.", "The crystal has an inversion, which with time reversal keeps every level twofold, so no band's spins are split.", "Coordinates of k are in the reciprocal axes of the conventional cell.", "The remaining notes are on the crystal's structure and ground state.", "In a crystal of molecules, the gap in r²SCAN+rVV10 was typically 35 to 45% narrower than by G₀W₀ in our tests."], "structure": {"cell": {"a": 8.339, "b": 8.977, "c": 10.812, "alpha": 104.87, "beta": 106.83, "gamma": 93.61}, "sites": [["N", "2i", 0.2039, 0.4584, 0.3308], ["N", "2i", 0.2511, 0.4558, 0.4518], ["H", "2i", 0.0299, 0.9093, 0.5413], ["H", "2i", 0.0512, 0.372, 0.0711], ["H", "2i", 0.0708, 0.9071, 0.7739], ["H", "2i", 0.0906, 0.143, 0.9053], ["H", "2i", 0.2109, 0.7018, 0.8607], ["H", "2i", 0.2379, 0.5974, 0.0625], ["H", "2i", 0.242, 0.1911, 0.7773], ["H", "2i", 0.2986, 0.4891, 0.7048], ["H", "2i", 0.2742, 0.0913, 0.5508], ["H", "2i", 0.308, 0.9785, 0.9795], ["H", "2i", 0.4316, 0.2694, 0.387], ["H", "2i", 0.4489, 0.8612, 0.4803], ["H", "2i", 0.4782, 0.0413, 0.2202], ["H", "2i", 0.5128, 0.6569, 0.0294], ["Si", "2i", 0.1209, 0.6938, 0.3106], ["C", "2i", 0.0882, 0.8165, 0.5752], ["C", "2i", 0.1139, 0.8168, 0.7087], ["C", "2i", 0.1355, 0.6991, 0.4868], ["C", "2i", 0.144, 0.2991, 0.1026], ["C", "2i", 0.1672, 0.1701, 0.0101], ["C", "2i", 0.191, 0.701, 0.7569], ["C", "2i", 0.2092, 0.5818, 0.5374], ["C", "2i", 0.2397, 0.5822, 0.6711], ["C", "2i", 0.2386, 0.3324, 0.2387], ["C", "2i", 0.2874, 0.0775, 0.0522], ["C", "2i", 0.3227, 0.7251, 0.2744], ["C", "2i", 0.3432, 0.668, 0.1475], ["C", "2i", 0.359, 0.2393, 0.2812], ["C", "2i", 0.3634, 0.2138, 0.7631], ["C", "2i", 0.3837, 0.1128, 0.1878], ["C", "2i", 0.3812, 0.1577, 0.6361], ["C", "2i", 0.4624, 0.8135, 0.3815], ["C", "2i", 0.4984, 0.7, 0.1285], ["F", "2i", 0.0328, 0.4089, 0.8181], ["F", "2i", 0.0546, 0.8626, 0.312]], "relaxed_in": "r²SCAN+rVV10", "starting_structure": "a measured one from the Crystallography Open Database"}, "values": {"r²SCAN_gap_without_the_coupling_eV": 2.25, "r²SCAN_gap_with_the_coupling_eV": 2.25, "valence_top_at": "zone-boundary point k = (0, 0.5, −0.5)", "conduction_bottom_at": "zone-boundary point k = (0.5, −0.5, 0)", "valence_spin_splitting_meV": 0, "valence_spin_splitting_coefficient_α_eV_Å": 0, "conduction_spin_splitting_meV": 0, "conduction_spin_splitting_coefficient_α_eV_Å": 0}, "ground_state": {"method": "r²SCAN+rVV10", "program": "dft", "energy_above_hull_meV_per_atom": 256, "magnetic_order": "none"}, "notes_on_the_results": {"notes": ["Without the coupling, neither edge is a threefold level that lies clear of the other bands, so no split-off energy is given.", "The remaining notes are on the crystal's structure and ground state.", "Its volume ends 5% smaller than in the measured structure from which it began. The calculation leaves out thermal and zero-point expansion."]}, "run_times": {"this_property": ["r²SCAN single point, 2 runs (74 atoms): 20 s (72 k-points) and 21 s (18 k-points) on 16 vCPUs.", "r²SCAN single point with band energies, 3 runs (74 atoms, 18 k-points): from 16 s (bands at 30 k-points) to 42 s (bands at 44 k-points) on 16 vCPUs, summing to 87 s.", "r²SCAN+SOC single point with band energies (74 atoms, 18 k-points, with a search for the band edges over many further k-points): 27 s on 16 vCPUs (AMD EPYC).", "Together these used 41 vCPU-minutes."]}}